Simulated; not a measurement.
{"formula": "Ag2CuGaF6", "space_group": "P2_1/c", "property": "orbital make-up of the electronic states", "method": {"name": "r²SCAN, with Löwdin's projections of the states", "program": "our DFT code", "known_error": "In our tests on 61 crystals, our DFT code and VASP agreed within 0.05 eV on a centre and 1 point on a share nine times in ten, but another choice of orbitals often changes a share by 10 to 60% of itself, and typically moves a centre by 0.1 eV, or by 0.3 for an early metal's d and 0.7 for a metal's p."}, "notes": ["Our DFT code projects the states on free atoms' orbitals, made orthogonal by Löwdin's method, and our own script averages over energy, so counts and shares are approximate.", "A shell's centre is the mean energy of the middle 80% of its filled states, over all its element's atoms, and its marks are the means around their 10% and 90% points. Its count includes its share of the bonds, so a formally empty shell has one too.", "What a shell has below the lowest energy that is counted, as in the 2s bands of N, O and F, is left out, so its count can be short.", "Energies are from the Fermi level, and states are counted down to −12 eV, or −17 for Ga 4s. A shell may have gaps between its marks, so its centre is a mean and needn't be a level. Weight in a distant band can pull a mark far out, and the centre too.", "Densities of states are of both spins, and are converged to about 5%, except beside narrow peaks and in dips. Those at the Fermi level are averaged over about 0.1 eV, so beside a steep edge they take in its tail.", "The rest of the states lies in shells that aren't named, such as most elements' outer s, or in no orbital, as between the atoms. Most metals' empty p shells aren't projected on, so their neighbours' counts and shares take in part of that weight.", "The remaining notes are on the crystal's structure and ground state.", "Without a U, r²SCAN can turn an insulating oxide or halide with moments into a metal.", "r²SCAN can give a metal moments that are too large, or that the real one lacks, and can choose the wrong order."], "structure": {"cell": {"a": 5.593, "b": 5.463, "c": 10.046, "beta": 124.26}, "sites": [["Ag", "4e", 0.2573, 0.0392, 0.7474], ["Cu", "2a", 0, 0, 0], ["Ga", "2d", 0.5, 0, 0.5], ["F", "4e", 0.197, -0.0019, 0.2784], ["F", "4e", 0.2741, 0.6953, 0.0478], ["F", "4e", 0.343, 0.2126, 0.0313]], "relaxed_in": "r²SCAN", "starting_structure": "a calculated one from the Alexandria database"}, "values": {"filled_shells": {"Ag 4d": {"electrons_per_atom": 10.0, "centre_eV": -3.25, "lower_mark_eV": -4.6, "upper_mark_eV": -2.9}, "Cu 3d": {"electrons_per_atom": 9.8, "centre_eV": -0.83, "lower_mark_eV": -1.7, "upper_mark_eV": -0.3}, "Ga 4s": {"electrons_per_atom": 0.4, "centre_eV": -9.76, "lower_mark_eV": -10.0, "upper_mark_eV": -5.4}, "Ga 4p": {"electrons_per_atom": 0.6, "centre_eV": -7.87, "lower_mark_eV": -8.4, "upper_mark_eV": -5.6}, "F 2p": {"electrons_per_atom": 5.6, "centre_eV": -6.58, "lower_mark_eV": -8.4, "upper_mark_eV": -5.0}}, "states_at_the_fermi_level_per_eV_per_atom": 0.24, "mean_states_per_eV_per_atom_in_ranges_from_the_fermi_level": {"−1.5 to 0 eV": 0.67, "−0.3 to 0 eV": 0.33, "0 to 0.3 eV": 0.069, "0 to 1.5 eV": 0.06}, "shares_at_the_fermi_level_percent": {"Cu 3d": 83, "F 2p": 7, "Ga 4s": 1, "the rest": 9}, "states_at_the_fermi_level_per_eV_per_atom_of_its_element": {"Ag 4d": 0.001, "Cu 3d": 1.98, "Ga 4s": 0.023, "Ga 4p": 0.011, "F 2p": 0.029}}, "ground_state": {"method": "r²SCAN", "program": "our DFT code", "energy_above_hull_meV_per_atom": 111, "magnetic_order": "ferromagnetic"}, "notes_on_the_results": {"notes": ["Within 1.5 eV of the Fermi level the density of states, per eV and atom and averaged over about 0.1 eV, is highest (2.72) at −0.95 eV. It stays above half of that from −1.08 to −0.83 eV. Unaveraged, it is under 0.002, as in a gap or a very light band, from about −2.82 to −1.07 eV."]}, "run_times": {"this_property": ["Our DFT code, r²SCAN single point with density of states (20 atoms, 245 k-points, 1,152-point k-mesh for the density of states, spin-polarised): 2.5 min on 16 vCPUs (AMD EPYC)."]}}